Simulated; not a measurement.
{"formula": "Ba3CaIr2O9", "space_group": "P-3m1", "property": "magnetic moments under pressure", "method": {"name": "r²SCAN, from cells of slightly less and more volume with the shape and atoms relaxed, at 0 K", "program": "dft", "known_error": "In our tests of r²SCAN on three strongly magnetic metals, the net moment's fall with pressure was within 12% of the measured one in two of them, but three times too small in YFe₂, and in 29 crystals whose d ln m/d ln V was 1 or more, another meta-GGA found no magnetic order in half, and typically differed by a factor of two in the rest."}, "notes": ["The values leave out spin–orbit coupling.", "The remaining notes are on the crystal's structure and ground state.", "Without a U, r²SCAN can turn an insulating oxide or halide with moments into a metal.", "The magnetic orders were compared without spin–orbit coupling, which is strong on Ir, and can change which is lowest.", "r²SCAN can give a metal moments that are too large, or that the real one lacks, and can choose the wrong order."], "caution": "The crystal's structure or ground state is in some doubt; see the notes after the results.", "structure": {"cell": {"a": 5.826, "c": 7.165}, "sites": [["Ba", "1a", 0, 0, 0], ["Ba", "2d", "1/3", "2/3", 0.3349], ["Ca", "1b", 0, 0, 0.5], ["Ir", "2d", "1/3", "2/3", 0.8416], ["O", "3e", 0.5, 0, 0], ["O", "6i", 0.1787, 0.8213, 0.6861]], "relaxed_in": "r²SCAN", "starting_structure": "a calculated one from the Materials Project"}, "values": {"log_moment_slope_with_log_volume": 0.1, "hydrostatic_bulk_modulus_GPa": 141}, "ground_state": {"method": "r²SCAN", "program": "dft", "energy_above_hull_meV_per_atom": 2, "magnetic_order": "antiferromagnetic", "kind_of_order_is_decided_in_this_method": false}, "notes_on_the_results": {"notes": ["With 2% less and more volume (steps of 0.02 in ln V), and the shape and atoms relaxed, in the same magnetic order, the pressure changes by +2.97 and −2.68 GPa, which is a bulk modulus of 141 GPa. Each 1% of volume changes a by 0.32% and c by 0.36%.", "The integral of the spin density's size, which is 0.27 μB per atom, changes by −0.21% when squeezed and by +0.19% when stretched, so d ln m/d ln V is 0.10.", "The remaining notes are on the crystal's structure and ground state.", "The magnetic order is undecided, since the lowest states are too close to rank with confidence.", "The Ir ions lie on a symmetry axis and, by a rough count from the net moment, may have their d level partly filled, and no run started from a Jahn–Teller distortion that alternates from ion to ion. So r²SCAN could have missed a gap that needs such a distortion, or an order of the orbitals or charges.", "Spin–orbit coupling takes the ground state's density of states at the Fermi level from 0.16 to 0.21 per eV per atom.", "By the formula's charges, its Ir has four 5d electrons, and in an octahedron spin–orbit coupling usually leaves such an ion with no moment (J = 0). So the real crystal may well have no moments on Ir, and no order of them. In our tests K₂OsBr₆ and Ba₂YIrO₆ kept their moments even with the coupling, though both are really non-magnetic (Warzanowski et al., doi:10.1103/PhysRevB.108.125120, 2023; and Hammerath et al., arXiv:1707.06027, 2017)."]}, "run_times": {"this_property": ["r²SCAN relaxation in a fixed cell, 5 runs (30 atoms, 243 k-points, spin-polarised): from 32 s (2 steps) to 44 s (4 steps) on 16 vCPUs (AMD EPYC), summing to 3.2 min."]}}